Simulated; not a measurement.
{"formula": "Ti5Sn", "space_group": "Cmmm", "property": "plasma frequency and Fermi velocity", "method": {"name": "r²SCAN", "program": "The DFT code and BoltzTraP2 26.3.1", "known_error": "In our tests on 28 metals, its plasma frequencies missed the measured ones by 13% in the median and were mostly too high, most of all in the magnets Fe and FeSn, at 1.7 and 2.6 times the measured."}, "notes": ["BoltzTraP2 interpolated the bands from 3278 irreducible k-points. The sums over the Fermi surface are at 300 K, without spin–orbit coupling. The plasma frequency is Drude's, unscreened. All electrons are taken to have one mean free path λ, which isn't calculated. Correlations that make electrons heavier are left out.", "These are the figures of the magnetic order that is given, and can change much with that order.", "The remaining notes are on the crystal's structure and ground state.", "r²SCAN can give a metal moments that are too large, or that the real one lacks, and can choose the wrong order."], "values": {"plasma_frequency_eV": 1.71, "rms_fermi_velocity_1e5_m_per_s": 1.9, "resistivity_times_mean_free_path_1e-16_ohm_m2": 34.6, "lowest_plasma_frequency_eV": 1.38, "highest_plasma_frequency_eV": 2.05, "resistivity_times_mean_free_path_along_best_axis_1e-16_ohm_m2": 25.3, "resistivity_times_mean_free_path_along_worst_axis_1e-16_ohm_m2": 50.4}, "structure": {"cell": {"a": 4.063, "b": 13.186, "c": 4.02}, "sites": [["Ti", "2a", 0, 0, 0], ["Ti", "4i", 0, 0.3269, 0], ["Ti", "4j", 0, 0.1744, 0.5], ["Sn", "2c", 0.5, 0, 0.5]], "relaxed_in": "r²SCAN", "starting_structure": "a calculated one from the Alexandria database"}, "ground_state": {"method": "r²SCAN", "program": "dft", "energy_above_hull_meV_per_atom": 19, "magnetic_order": "antiferromagnetic"}, "notes_on_the_results": {"notes": ["The plasma frequency is 2.05 eV along a, 1.63 along c and 1.38 along b, with a root mean square of 1.71. On their own k-mesh, these sums have 0.56 states per eV and atom at the Fermi level.", "The resistivity times λ is 25.3 × 10⁻¹⁶ Ω m² along a, 36.4 along c and 50.4 along b, with a harmonic mean of 34.6."]}, "run_times": {"this_property": ["r²SCAN single point with band energies, 14 runs (12 atoms, 400 k-points, spin-polarised): from 37 s (bands at 76 k-points) to 88 s (bands at 656 k-points) on 16 vCPUs (AMD EPYC), summing to 15 min.", "BoltzTraP2, band interpolation and Boltzmann transport, 4 runs (12 atoms, 20 bands): from 6 s (76 irreducible k-points) to 11 s (1,151 irreducible k-points) on 4 vCPUs (AMD EPYC), summing to 31 s.", "BoltzTraP2, band interpolation and Boltzmann transport (12 atoms, 20 bands, 3,278 irreducible k-points): 43 s on 32 vCPUs (AMD EPYC).", "Together these used 4.5 vCPU-hours."]}}